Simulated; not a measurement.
{"formula": "Pd2Cu2Au", "space_group": "C2/m", "property": "Bader charges", "method": {"name": "r²SCAN, with Bader's analysis of the density", "program": "our DFT code", "known_error": "In our tests on over 100 crystals, our DFT code's and VASP's mean charges of an element differed by 0.01 e in the median, and by about 0.3 e at most, in perchlorates, where our DFT code's match a calculation with all the electrons."}, "notes": ["A Bader charge is not an oxidation state: in a salt it's usually smaller, and in an alloy it also counts how the atoms share the space.", "Our own script averages the atoms' charges, and gives any maximum of the density on a bond between two like atoms of a non-metal or metalloid to those atoms.", "Electrons between the atoms, as in an electride, count as an atom's unless the density has a maximum there.", "The values leave out spin–orbit coupling."], "structure": {"cell": {"a": 8.318, "b": 3.917, "c": 5.819, "beta": 131.7}, "sites": [["Pd", "4i", 0.2025, 0, 0.6169], ["Cu", "4i", 0.4071, 0, 0.2122], ["Au", "2a", 0, 0, 0]], "relaxed_in": "r²SCAN", "starting_structure": "a calculated one from the Alexandria database"}, "values": {"mean_charges_e": {"Pd": -0.14, "Cu": 0.3, "Au": -0.32}, "mean_basin_volumes_Å3": {"Pd": 15.4, "Cu": 11.2, "Au": 17.6}}, "ground_state": {"method": "r²SCAN", "program": "our DFT code", "energy_above_hull_meV_per_atom": 26, "magnetic_order": "none"}, "run_times": {"this_property": ["Our DFT code, r²SCAN single point with Bader charges (5 atoms, 1,296 k-points): 40 s on 4 vCPUs (AMD EPYC)."]}}